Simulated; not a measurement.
{"subject": "A step of wet etching: the Si–H bond of Si(OH)₃–H, attacked in water by H₂O₂ with HCl, as an oxidant, with 3 further water molecules", "context": "The molecule can be a dissolved product of etching. The etchant is met in the SC-2 clean. Clusters and etchants are crossed systematically, so this needn't be a workable etch, and one step's rate isn't a film's etch rate.", "cluster_smiles": "O[Si:1](O)(O)[H:2]", "etchant_smiles": "[OH:3][OH:4].Cl", "numbered_atoms": "1 is the centre, 2 leaves it, and 3 or an atom like it attacks, and parts from 4. Protons on N, O, S and halogens are free to move, so the names are of the starting forms.", "total_charge": 0, "method": {"search": "A learned potential (OrbMol-v2), with a correction for the solvent that we fitted to DFT, searched at random for the complexes, intermediates and saddles, with protons passing directly or by way of the other molecules. It kept only paths on which the named etchant breaks the named bond, though a water may bind the centre too, and which leave the cluster's other bonds whole. So an attack by another of the molecules, on another bond or on a capping group may be faster. Most of that search ran on a quicker network that we taught to copy the potential, which then refined the lowest. All structures are closed shells, so no path by way of radicals, or of the solid's own electrons and holes, was searched.", "structures_and_vibrations": "B3LYP-D4 in PySCF, in a C-PCM continuum of water with SMD's radii (but at least 2 Å for metals), then converged the lowest candidates, followed each saddle downhill to both its ends by relaxations in short steps, and gave the vibrations, by differences of its forces. Its basis is def2-SVP on H to F, and def2-TZVP on heavier atoms without the main groups' f functions, with diffuse functions on N, chalcogens and halogens. Every structure, vibration and energy here is from DFT or beyond. ", "energies": "Final energies are single points by PySCF, in the def2-TZVPD basis with density fitting, in SMD's continuum of water at 25 °C, with SMD18's radii for Br and I and at least 2 Å for each metal. Elements past Kr have def2's scalar-relativistic core potentials, and there is no other relativity, no spin–orbit coupling and no counterpoise correction. The second continuum is C-PCM, with 1.2 times the van der Waals radii (1.32 Å for H, and at least 2.4 Å for metals) and no surface tensions. The values in a vacuum are on the same structures. There most ions with two or more negative charges don't bind their last electrons, which only the basis holds in. CCSD(T) is a composite estimate of its basis limit in a vacuum, with ωB97M-V's solvation energy added: Hartree–Fock in quadruple zeta, MP2's correlation extrapolated from triple and quadruple zeta (both by PySCF), and Psi4's DLPNO-CCSD(T) less its local MP2 in triple zeta, with its normal cut-offs, but for a tight one on pairs and looser ones on triples. The bases are jun-cc-pV(n+d)Z for H, B to F and Al to Cl, cc-pwCVnZ for the d block, and aug-cc-pwCVnZ less its highest diffuse shell for the heavier p block, with core potentials from Cu on. The d block's outer cores and the heavier p block's d shells are correlated, and other cores are frozen. On 14 small reactions of ours, the local approximation was 0.014 eV (0.6% of their mean size) from canonical CCSD(T) on average, and at most 0.04 eV (3%), and bound every complex a little too weakly.", "charges_and_bond_orders": "Charges, Wiberg's bond orders (both in intrinsic atomic orbitals) and frontier levels are ωB97M-V's in SMD. Atoms are numbered by their lines in that point's own structure, and angles are in degrees.", "free_energies": "A free energy adds to each method's energy the zero-point and thermal terms of a rigid rotor and harmonic oscillator, with Grimme's free-rotor entropy for soft modes, at 1 mol/L. Each state is the lowest arrangement that was found for it, with no symmetry number or entropy of conformers, so values are for one bond. Changes of conformer and of hydrogen bonds, the moves of protons away from an intermediate's centre or within the reactants' and products' complexes, and a metal's uptake of water are all taken to be fast.", "barriers_and_rates": "The barrier is the largest rise in free energy along the path, from the separate reactants, their complex, or any intermediate that is reached before that rise's top. B3LYP-D4, with estimated thermal terms, judges which minima off the path are so reached. But where such a minimum seemed deep enough to raise the barrier, and its way in lay within about 30 kJ/mol of that top, ωB97M-V at 25 °C settles it for all methods. Every method's barrier is along the path that is lowest by ωB97M-V, which needn't be its own lowest. Rates are Eyring's, with no tunnelling or recrossing. The continuum is that of pure water at 25 °C at every temperature, which is a rough stand-in for a hot or concentrated bath, and its own entropy is counted in the energy. Bringing molecules together costs a gas's entropy here, so a barrier from the separate reactants probably grows too fast with temperature, by roughly 15 kJ/mol in 100 K, and these rates give no reliable activation energy."}, "known_errors": "These calculations missed their check against measurements, in every method. On 31 measured rates of molecules in water, ωB97M-V's barriers are 13 kJ/mol (17%) off on average, which is over a hundredfold in rate. It orders 49 of 53 clearly different pairs of molecules' rates rightly, but its differences are about as far off as the measured ones are large. Against 19 etch rates of Si, Ge and their compounds, each taken as one site's barrier, it's 27 kJ/mol (30%) off, and orders only 16 of 21 clear pairs rightly, so it doesn't predict selectivities. Its 22 activation energies are 30 kJ/mol (51%) too low on average. No molecule tested an oxidation, fluoride's attack on Si, or any bond of Si or Ge but Si–O, and nothing tested HfO₂, ZrO₂, a low-k film or any III–V compound but AlN. For Si–Si and Si–H bonds, ωB97M-V's barriers are 4 kJ/mol (5%) off on average against five etch rates of silicon, in baths with no oxidant. In our oxidations by peroxides, ωB97M-V is on average 14 kJ/mol (about 12% of the barrier) above CCSD(T) at 100 highest saddles whose O–O is over 1.7 Å, by up to 49, but on average level with it at 292 shorter ones. So a barrier with a long O–O is probably too high, and its choice between two mechanisms with unlike O–O lengths is unreliable. The products' complex is the lowest oxidised form that was found, which may lie further steps beyond the last saddle. In our own tests, three new searches in place of the one, with an earlier and less thorough way of following them up, moved 102 barriers by 4 kJ/mol (6%) on average, 13 of them by over 10, and by at most 26. Converging and vibrating the structures again in a triple-zeta basis on every atom moved 21 smaller cases' barriers by 1.2 kJ/mol (1.4%) on average, and by at most 4. The forces leave out the grid's response. Adding it, on a finer grid, moved 34 structures' free energies by 0.3 kJ/mol on average (0.4% of a typical barrier), and by at most 3.", "separate_reactants": {"about": "The zero of every level is the cluster alone at 1 mol/L, and the etchant together with its waters at 1 mol/L, each in the continuum. That leaves out the coming together of Cl⁻, H₃O⁺ and H₂O₂ from a dilute bath, whose free energy is +42 kJ/mol by ωB97M-V at 1 mol/L, from three waters round each.", "cluster": {"centre": "Si2", "centre's_charge": 1.71, "centre's_neighbours": [{"atoms": "Si2–H6", "group": "H, which leaves", "length_ang": 1.467, "bond_order": 0.85, "charge": -0.22}, {"atoms": "Si2–O1", "group": "OH", "length_ang": 1.639, "bond_order": 0.76, "charge": -0.92, "hydrogen_bonds_accepted": 0, "angle_from_the_leaving_atom": 106}, {"atoms": "Si2–O3", "group": "OH", "length_ang": 1.643, "bond_order": 0.76, "charge": -0.92, "hydrogen_bonds_accepted": 0, "angle_from_the_leaving_atom": 105}, {"atoms": "Si2–O4", "group": "OH", "length_ang": 1.646, "bond_order": 0.74, "charge": -0.92, "hydrogen_bonds_accepted": 0, "angle_from_the_leaving_atom": 114}], "highest_filled_eV": -11.606, "lowest_empty_eV": 0.813}, "etchant_with_its_waters": {"molecules": "H₂O₂ + Cl⁻ + H₃O⁺ + 2 H₂O", "highest_filled_eV": -9.955}}, "mechanism": "oxidation in several steps", "lowest_path_found": [{"point": "the reactants' complex", "molecules": "SiH₄O₃ + H₂O₂ + Cl⁻ + H₃O⁺ + 2 H₂O", "free_energy_at_25_C_kJ_per_mol": {"ωB97M-V": 16.9, "PBE0-D3(BJ)": 11.7, "r²SCAN-D4": 10.5, "LC-ωPBE-D3(BJ)": 20.1, "CCSD(T)": 18.0, "ωB97M-V in C-PCM": 18.3}, "energy_without_thermal_terms_by_ωB97M-V_kJ_per_mol": -51.1, "centre": "Si2", "centre's_charge": 1.68, "centre's_neighbours": [{"atoms": "Si2–H5", "group": "H, which leaves", "length_ang": 1.466, "bond_order": 0.86, "charge": -0.2}, {"atoms": "Si2–O1", "group": "OH", "length_ang": 1.629, "bond_order": 0.8, "charge": -0.92, "hydrogen_bonds_accepted": 0, "angle_from_the_leaving_atom": 108}, {"atoms": "Si2–O3", "group": "OH", "length_ang": 1.648, "bond_order": 0.74, "charge": -0.9, "hydrogen_bonds_accepted": 1, "angle_from_the_leaving_atom": 108}, {"atoms": "Si2–O4", "group": "OH", "length_ang": 1.664, "bond_order": 0.69, "charge": -0.89, "hydrogen_bonds_accepted": 1, "angle_from_the_leaving_atom": 111}]}, {"point": "saddle 1", "what": "Between the two ends of its descents, Si2–O7 forms, H13 moves from O11 to O3 and H21 moves from O7 to O10.", "unstable_mode_per_cm": "314i", "that_mode_mostly_changes": ["O7–H21", "O10–H21"], "free_energy_at_25_C_kJ_per_mol": {"ωB97M-V": 62.7, "PBE0-D3(BJ)": 65.3, "r²SCAN-D4": 56.4, "LC-ωPBE-D3(BJ)": 64.6, "CCSD(T)": 68.0, "ωB97M-V in C-PCM": 61.4}, "energy_without_thermal_terms_by_ωB97M-V_kJ_per_mol": 14.8, "centre": "Si2", "centre's_charge": 1.63, "centre's_neighbours": [{"atoms": "Si2–H5", "group": "H, which leaves", "length_ang": 1.467, "bond_order": 0.84, "charge": -0.22}, {"atoms": "Si2–O1", "group": "OH", "length_ang": 1.642, "bond_order": 0.77, "charge": -0.93, "hydrogen_bonds_accepted": 0, "angle_from_the_leaving_atom": 119}, {"atoms": "Si2–O3", "group": "OH₂", "length_ang": 1.968, "bond_order": 0.34, "charge": -0.71, "hydrogen_bonds_accepted": 0, "angle_from_the_leaving_atom": 88}, {"atoms": "Si2–O4", "group": "OH", "length_ang": 1.65, "bond_order": 0.73, "charge": -0.92, "hydrogen_bonds_accepted": 0, "angle_from_the_leaving_atom": 120}, {"atoms": "Si2–O7", "group": "O(O)", "length_ang": 1.858, "bond_order": 0.45, "charge": -0.45, "hydrogen_bonds_accepted": 1, "angle_from_the_leaving_atom": 91}], "other_changing_bonds": [{"atoms": "O7–H21", "length_ang": 1.241, "bond_order": 0.38}, {"atoms": "O10–H21", "length_ang": 1.17, "bond_order": 0.45}], "other_imaginary_modes_counted_as_real_per_cm": ["60i"]}, {"point": "intermediate 1", "what": "an adduct", "molecules": "SiH₆O₅ + Cl⁻ + H₃O⁺ + 2 H₂O", "free_energy_at_25_C_kJ_per_mol": {"ωB97M-V": 47.9, "PBE0-D3(BJ)": 48.5, "r²SCAN-D4": 42.1, "LC-ωPBE-D3(BJ)": 50.0, "CCSD(T)": 47.5, "ωB97M-V in C-PCM": 44.3}, "energy_without_thermal_terms_by_ωB97M-V_kJ_per_mol": -9.8, "centre": "Si2", "centre's_charge": 1.64, "centre's_neighbours": [{"atoms": "Si2–H5", "group": "H, which leaves", "length_ang": 1.476, "bond_order": 0.81, "charge": -0.23}, {"atoms": "Si2–O1", "group": "OH₂", "length_ang": 1.915, "bond_order": 0.38, "charge": -0.71, "hydrogen_bonds_accepted": 0, "angle_from_the_leaving_atom": 86}, {"atoms": "Si2–O3", "group": "OH", "length_ang": 1.663, "bond_order": 0.73, "charge": -0.92, "hydrogen_bonds_accepted": 0, "angle_from_the_leaving_atom": 125}, {"atoms": "Si2–O4", "group": "OH", "length_ang": 1.692, "bond_order": 0.65, "charge": -0.86, "hydrogen_bonds_accepted": 1, "angle_from_the_leaving_atom": 119}, {"atoms": "Si2–O6", "group": "O(O)", "length_ang": 1.76, "bond_order": 0.58, "charge": -0.57, "hydrogen_bonds_accepted": 0, "angle_from_the_leaving_atom": 87}]}, {"point": "saddle 2", "what": "Between the two ends of its descents, H5–O6 forms, Si2–H5 breaks, O6–O7 breaks, H12 moves from O1 to O9 and H16 moves from O11 to O7.", "unstable_mode_per_cm": "572i", "that_mode_mostly_changes": ["H5–O6", "O6–O7"], "free_energy_at_25_C_kJ_per_mol": {"ωB97M-V": 111.8, "PBE0-D3(BJ)": 95.8, "r²SCAN-D4": 63.8, "LC-ωPBE-D3(BJ)": 126.4, "CCSD(T)": 107.3, "ωB97M-V in C-PCM": 105.4}, "energy_without_thermal_terms_by_ωB97M-V_kJ_per_mol": 59.4, "centre": "Si2", "centre's_charge": 1.7, "centre's_neighbours": [{"atoms": "Si2–H5", "group": "H, which leaves", "length_ang": 1.553, "bond_order": 0.6, "charge": -0.19}, {"atoms": "Si2–O1", "group": "OH₂", "length_ang": 1.772, "bond_order": 0.49, "charge": -0.72, "hydrogen_bonds_accepted": 0, "angle_from_the_leaving_atom": 164}, {"atoms": "Si2–O3", "group": "OH", "length_ang": 1.671, "bond_order": 0.68, "charge": -0.89, "hydrogen_bonds_accepted": 1, "angle_from_the_leaving_atom": 97}, {"atoms": "Si2–O4", "group": "OH", "length_ang": 1.659, "bond_order": 0.72, "charge": -0.92, "hydrogen_bonds_accepted": 0, "angle_from_the_leaving_atom": 97}, {"atoms": "Si2–O6", "group": "O(O)", "length_ang": 1.722, "bond_order": 0.65, "charge": -0.52, "hydrogen_bonds_accepted": 0, "angle_from_the_leaving_atom": 67}], "other_changing_bonds": [{"atoms": "O1–H12", "length_ang": 1.05, "bond_order": 0.6}, {"atoms": "H5–O6", "length_ang": 1.809, "bond_order": 0.17}, {"atoms": "O6–O7", "length_ang": 1.633, "bond_order": 0.74}, {"atoms": "O7–H16", "length_ang": 1.061, "bond_order": 0.59}, {"atoms": "O9–H12", "length_ang": 1.458, "bond_order": 0.23}, {"atoms": "O11–H16", "length_ang": 1.438, "bond_order": 0.24}]}, {"point": "the products' complex", "molecules": "SiH₄O₄ + H₃O⁺ + Cl⁻ + 3 H₂O", "free_energy_at_25_C_kJ_per_mol": {"ωB97M-V": -445.0, "PBE0-D3(BJ)": -444.0, "r²SCAN-D4": -448.4, "LC-ωPBE-D3(BJ)": -444.3, "CCSD(T)": -454.8, "ωB97M-V in C-PCM": -442.5}, "energy_without_thermal_terms_by_ωB97M-V_kJ_per_mol": -509.2, "centre": "Si2", "centre's_charge": 1.94, "centre's_neighbours": [{"atoms": "Si2–H5", "group": "H(O), which leaves", "length_ang": 2.267, "bond_order": 0, "charge": 0.4}, {"atoms": "Si2–O1", "group": "OH", "length_ang": 1.636, "bond_order": 0.75, "charge": -0.92, "hydrogen_bonds_accepted": 0}, {"atoms": "Si2–O3", "group": "OH", "length_ang": 1.631, "bond_order": 0.76, "charge": -0.94, "hydrogen_bonds_accepted": 0}, {"atoms": "Si2–O4", "group": "OH", "length_ang": 1.632, "bond_order": 0.76, "charge": -0.94, "hydrogen_bonds_accepted": 0}, {"atoms": "Si2–O6", "group": "OH", "length_ang": 1.646, "bond_order": 0.72, "charge": -0.91, "hydrogen_bonds_accepted": 1}]}], "barrier": {"at_25_C_kJ_per_mol": {"ωB97M-V": 111.8, "PBE0-D3(BJ)": 95.8, "r²SCAN-D4": 63.8, "LC-ωPBE-D3(BJ)": 126.4, "CCSD(T)": 107.3, "ωB97M-V in C-PCM": 105.4}, "range_over_the_methods_kJ_per_mol": 62.6, "that_range_as_percent_of_ωB97M-V's_barrier": 56, "by_ωB97M-V_it_runs": "from the separate reactants to saddle 2", "its_parts_by_ωB97M-V_kJ_per_mol": {"energy_in_a_vacuum": 59.7, "the_continuum": -0.3, "zero_point_energy": -0.6, "thermal_enthalpy": -2.3, "minus_T_times_entropy": 55.3}, "the_same_rise_by_the_structures'_B3LYP-D4_kJ_per_mol": 93.2}, "rates": [{"celsius": 25, "barrier_by_ωB97M-V_kJ_per_mol": 111.8, "log10_of_the_rate_per_second_with_1_mol_per_L_of_etchant_with_its_parts_together": {"ωB97M-V": -6.8, "PBE0-D3(BJ)": -4.0, "r²SCAN-D4": 1.6, "LC-ωPBE-D3(BJ)": -9.4, "CCSD(T)": -6.0, "ωB97M-V in C-PCM": -5.7}}, {"celsius": 80, "barrier_by_ωB97M-V_kJ_per_mol": 122.3, "log10_of_the_rate_per_second_with_1_mol_per_L_of_etchant_with_its_parts_together": {"ωB97M-V": -5.2, "PBE0-D3(BJ)": -2.9, "r²SCAN-D4": 1.9, "LC-ωPBE-D3(BJ)": -7.4, "CCSD(T)": -4.6, "ωB97M-V in C-PCM": -4.3}}], "another_path": {"mechanism": "oxidation in several steps", "points": ["the reactants' complex", {"point": "saddle 3", "what": "Between the two ends of its descents, Si2–O6 forms, H20 moves from O6 to O10 and H21 moves from O10 to O11.", "unstable_mode_per_cm": "348i", "that_mode_mostly_changes": ["O10–H21", "O11–H21"], "free_energy_at_25_C_kJ_per_mol": {"ωB97M-V": 98.8, "PBE0-D3(BJ)": 94.8, "r²SCAN-D4": 81.8, "LC-ωPBE-D3(BJ)": 99.4, "CCSD(T)": 104.1, "ωB97M-V in C-PCM": 96.1}, "energy_without_thermal_terms_by_ωB97M-V_kJ_per_mol": 44.8, "centre": "Si2", "centre's_charge": 1.64, "centre's_neighbours": [{"atoms": "Si2–H5", "group": "H, which leaves", "length_ang": 1.486, "bond_order": 0.79, "charge": -0.24}, {"atoms": "Si2–O1", "group": "OH", "length_ang": 1.726, "bond_order": 0.62, "charge": -0.96, "hydrogen_bonds_accepted": 0, "angle_from_the_leaving_atom": 96}, {"atoms": "Si2–O3", "group": "OH", "length_ang": 1.697, "bond_order": 0.65, "charge": -0.85, "hydrogen_bonds_accepted": 1, "angle_from_the_leaving_atom": 122}, {"atoms": "Si2–O4", "group": "OH", "length_ang": 1.709, "bond_order": 0.63, "charge": -0.86, "hydrogen_bonds_accepted": 1, "angle_from_the_leaving_atom": 121}, {"atoms": "Si2–O6", "group": "O(O)", "length_ang": 1.859, "bond_order": 0.47, "charge": -0.52, "hydrogen_bonds_accepted": 1, "angle_from_the_leaving_atom": 80}], "other_changing_bonds": [{"atoms": "O6–H20", "length_ang": 1.615, "bond_order": 0.14}, {"atoms": "O10–H21", "length_ang": 1.273, "bond_order": 0.36}, {"atoms": "O11–H21", "length_ang": 1.155, "bond_order": 0.47}], "other_imaginary_modes_counted_as_real_per_cm": ["10i"]}, {"point": "intermediate 2", "what": "an adduct", "molecules": "SiH₅O₅⁻ + Cl⁻ + 2 H₃O⁺ + H₂O", "free_energy_at_25_C_kJ_per_mol": {"ωB97M-V": 91.4, "PBE0-D3(BJ)": 82.1, "r²SCAN-D4": 70.7, "LC-ωPBE-D3(BJ)": 93.0, "CCSD(T)": 94.9, "ωB97M-V in C-PCM": 96.3}, "energy_without_thermal_terms_by_ωB97M-V_kJ_per_mol": 21.7, "centre": "Si2", "centre's_charge": 1.62, "centre's_neighbours": [{"atoms": "Si2–H5", "group": "H, which leaves", "length_ang": 1.518, "bond_order": 0.75, "charge": -0.28}, {"atoms": "Si2–O1", "group": "OH", "length_ang": 1.796, "bond_order": 0.5, "charge": -0.82, "hydrogen_bonds_accepted": 2, "angle_from_the_leaving_atom": 172}, {"atoms": "Si2–O3", "group": "OH", "length_ang": 1.687, "bond_order": 0.69, "charge": -0.93, "hydrogen_bonds_accepted": 0, "angle_from_the_leaving_atom": 95}, {"atoms": "Si2–O4", "group": "OH", "length_ang": 1.702, "bond_order": 0.64, "charge": -0.89, "hydrogen_bonds_accepted": 1, "angle_from_the_leaving_atom": 95}, {"atoms": "Si2–O6", "group": "O(O)", "length_ang": 1.745, "bond_order": 0.62, "charge": -0.55, "hydrogen_bonds_accepted": 0, "angle_from_the_leaving_atom": 82}]}, {"point": "saddle 4", "what": "Between the two ends of its descents, H5–O6 forms, Si2–H5 breaks, O6–O7 breaks and H14 moves from O10 to O7.", "unstable_mode_per_cm": "564i", "that_mode_mostly_changes": ["H5–O6", "O6–O7"], "free_energy_at_25_C_kJ_per_mol": {"ωB97M-V": 114.4, "PBE0-D3(BJ)": 95.0, "r²SCAN-D4": 66.3, "LC-ωPBE-D3(BJ)": 126.1, "CCSD(T)": 111.5, "ωB97M-V in C-PCM": 109.5}, "energy_without_thermal_terms_by_ωB97M-V_kJ_per_mol": 59.4, "centre": "Si2", "centre's_charge": 1.69, "centre's_neighbours": [{"atoms": "Si2–H5", "group": "H, which leaves", "length_ang": 1.56, "bond_order": 0.61, "charge": -0.21}, {"atoms": "Si2–O1", "group": "OH", "length_ang": 1.742, "bond_order": 0.55, "charge": -0.84, "hydrogen_bonds_accepted": 2, "angle_from_the_leaving_atom": 161}, {"atoms": "Si2–O3", "group": "OH", "length_ang": 1.668, "bond_order": 0.71, "charge": -0.92, "hydrogen_bonds_accepted": 0, "angle_from_the_leaving_atom": 96}, {"atoms": "Si2–O4", "group": "OH", "length_ang": 1.679, "bond_order": 0.67, "charge": -0.88, "hydrogen_bonds_accepted": 1, "angle_from_the_leaving_atom": 96}, {"atoms": "Si2–O6", "group": "O(O)", "length_ang": 1.727, "bond_order": 0.62, "charge": -0.52, "hydrogen_bonds_accepted": 0, "angle_from_the_leaving_atom": 68}], "other_changing_bonds": [{"atoms": "H5–O6", "length_ang": 1.838, "bond_order": 0.16}, {"atoms": "O6–O7", "length_ang": 1.625, "bond_order": 0.77}, {"atoms": "O7–H14", "length_ang": 1.076, "bond_order": 0.57}, {"atoms": "O10–H14", "length_ang": 1.405, "bond_order": 0.26}]}, "the products' complex"], "barrier_at_25_C_kJ_per_mol": {"ωB97M-V": 114.4, "PBE0-D3(BJ)": 95.0, "r²SCAN-D4": 81.8, "LC-ωPBE-D3(BJ)": 126.1, "CCSD(T)": 111.5, "ωB97M-V in C-PCM": 109.5}}, "net_reaction": {"about": "That bond's reaction with the neutral reagent, between separate molecules in the continuum with no explicit water, each at 1 mol/L but for water, which is pure. The path's own products may differ from these, as by taking up water. Against eight measured equilibria, ωB97M-V's net reactions are 28 kJ/mol (109%) too favourable for the four in which HF replaces a borate's OH, and 6 (47%) off on average for the rest.", "smiles": "OO + O[SiH](O)O >> O + O[Si](O)(O)O", "free_energy_at_25_C_kJ_per_mol": {"ωB97M-V": -445.9, "PBE0-D3(BJ)": -440.1, "r²SCAN-D4": -444.7, "LC-ωPBE-D3(BJ)": -446.7, "CCSD(T)": -458.0, "ωB97M-V in C-PCM": -443.3}, "energy_without_thermal_terms_by_ωB97M-V_kJ_per_mol": -464.2}, "other_saddles_or_held_points": {"about": "These are the structures' own B3LYP-D4 energies, with no thermal terms, above the reactants' complex. None is on the paths above.", "list": [{"between": ["the reactants' complex", "an adduct"], "is_a_saddle": true, "energy_kJ_per_mol": 60.2, "changing_bonds_ang": ["Si–Cl 2.77", "O–H 1.07", "O–H 1.40"]}, {"between": ["the reactants' complex", "an adduct"], "is_a_saddle": true, "energy_kJ_per_mol": 76.7, "changing_bonds_ang": ["Si–O 2.06", "O–H 1.11", "O–H 1.32"]}, {"between": ["the reactants' complex", "an adduct"], "is_a_saddle": true, "energy_kJ_per_mol": 92.2, "changing_bonds_ang": ["Si–O 1.88", "O–H 1.73", "O–H 1.40", "O–H 1.09"]}, {"between": ["the products' complex", "an adduct"], "is_a_saddle": true, "energy_kJ_per_mol": 116.4, "changing_bonds_ang": ["Si–H 1.53", "O–H 1.05", "H–O 1.75", "O–O 1.65", "O–H 1.05", "O–H 1.46", "O–H 1.48"]}]}, "starts_in_the_search": 8101, "series": ["Si–H, with OH or SiH₃ on the centre, in which what changes is the number of SiH₃ groups on the centre", "Si–H, with OH or GeH₃ on the centre, in which what changes is the number of GeH₃ groups on the centre", "Si–H, with H or OH on the centre, in which what changes is the number of OH groups on the centre", "Si–H, with OH or F on the centre, in which what changes is the number of F groups on the centre", "Si(OH)₃–H with each etchant"], "structures_ang": {"the separate cluster": ["O 0.189 -1.413 -0.868", "Si 0.120 0.157 -0.403", "O 1.232 0.567 0.734", "O -1.411 0.406 0.147", "H -0.138 -2.109 -0.278", "H 0.459 0.957 -1.584", "H 1.162 0.207 1.633", "H -1.613 1.229 0.619"], "the reactants' complex": ["O 0.668 2.522 -0.827", "Si -0.765 1.775 -1.037", "O -1.556 1.435 0.368", "O -0.476 0.333 -1.815", "H -1.630 2.650 -1.835", "O -2.112 -1.583 -0.730", "O -3.038 -0.937 0.165", "Cl 0.171 0.339 2.678", "O 1.590 -1.035 -0.899", "O 2.411 0.891 0.595", "O 0.047 -2.145 0.834", "H 3.322 1.054 0.887", "H -1.021 1.123 1.147", "H -1.137 -0.379 -1.615", "H -1.402 -1.919 -0.120", "H -2.638 -0.041 0.282", "H 1.391 2.052 -0.349", "H 0.878 -0.517 -1.393", "H 1.057 -1.595 -0.225", "H 2.071 -0.331 -0.333", "H 1.864 0.752 1.409", "H 0.244 -2.991 1.268", "H 0.060 -1.451 1.544"], "saddle 1": ["O -1.248 -0.481 -1.586", "Si -0.087 -0.903 -0.504", "O -1.320 -2.306 0.115", "O -0.114 -0.308 1.035", "H 0.854 -1.972 -0.854", "O 1.376 0.626 -2.369", "O 1.148 0.404 -0.971", "Cl -1.060 2.513 -2.402", "O -0.616 2.535 0.732", "O 1.927 2.308 0.280", "O -0.467 -3.721 2.152", "H -1.233 0.441 -1.936", "H -0.988 -2.859 0.893", "H -0.230 0.661 1.113", "H 0.682 1.312 -2.573", "H 0.488 -3.888 2.094", "H -1.134 3.186 1.231", "H -0.889 2.625 -0.214", "H 1.028 2.598 0.629", "H 2.461 2.037 1.047", "H 1.613 1.358 -0.328", "H -1.609 -2.933 -0.570", "H -0.581 -3.235 2.985"], "intermediate 1": ["O -0.965 0.996 0.476", "Si -0.451 1.142 -1.363", "O -1.794 0.208 -1.663", "O 0.948 0.266 -0.988", "H -0.464 2.599 -1.135", "O -0.015 1.505 -3.029", "O 0.132 0.303 -3.845", "Cl 0.764 2.340 2.609", "O -1.492 -1.448 1.430", "O 2.102 0.026 1.288", "O 1.032 -1.999 2.361", "H -1.171 0.087 0.842", "H -1.907 -0.033 -2.595", "H -0.429 0.516 -4.611", "H -1.807 -2.030 0.718", "H 1.359 -2.840 2.004", "H 1.668 0.097 0.361", "H -0.433 1.487 1.164", "H -2.202 -1.453 2.094", "H 1.745 0.820 1.810", "H 1.706 -0.829 1.735", "H 0.095 -1.923 2.056", "H 1.577 0.165 -1.720"], "saddle 2": ["O -1.050 -0.714 -0.375", "Si 0.242 -1.671 0.371", "O 0.045 -0.843 1.809", "O -0.616 -3.076 0.159", "H 1.612 -2.321 0.704", "O 1.487 -1.232 -0.735", "O 1.280 -0.210 -1.992", "Cl -1.234 -1.088 -3.305", "O -2.049 1.465 0.360", "O 0.303 1.915 1.607", "O 1.039 2.068 -0.995", "H -1.460 0.192 -0.038", "H 0.635 -1.131 2.523", "H 0.435 -0.498 -2.482", "H -1.342 1.859 0.925", "H 1.145 0.747 -1.553", "H -0.116 -3.889 0.326", "H -1.276 -0.860 -1.345", "H -2.809 1.324 0.947", "H 0.679 2.409 2.351", "H 0.319 0.962 1.853", "H 1.882 2.537 -1.096", "H 0.848 2.056 -0.021"], "the products' complex": ["O -1.417 -3.160 0.651", "Si -0.420 -1.915 0.285", "O -0.987 -1.380 -1.147", "O 1.111 -2.475 0.236", "H -1.167 -0.042 1.323", "O -0.466 -0.727 1.424", "O 0.047 2.262 -0.251", "Cl 3.207 -0.447 -0.865", "O 0.608 0.621 -2.176", "O -2.180 1.364 0.835", "O 1.628 1.119 1.352", "H -2.907 1.146 0.228", "H -0.480 -0.670 -1.606", "H 1.823 -1.865 -0.080", "H 0.993 0.404 1.587", "H -0.857 1.994 0.108", "H -1.334 -3.585 1.517", "H 0.655 0.872 -3.113", "H 0.207 1.708 -1.089", "H 1.514 0.308 -1.920", "H -2.576 1.919 1.527", "H 2.258 0.676 0.734", "H 0.738 1.875 0.439"], "saddle 3": ["O 0.579 2.031 2.164", "Si 0.018 0.847 1.040", "O -0.827 2.021 0.152", "O 1.558 0.439 0.423", "H -0.654 -0.019 2.044", "O -0.655 -0.473 -0.083", "O -0.205 -0.471 -1.471", "Cl -4.487 1.020 -2.343", "O -1.646 1.581 -2.190", "O 0.093 -2.902 0.500", "O 2.358 -2.054 0.438", "H 0.932 1.669 2.989", "H -0.717 2.928 0.479", "H 2.263 1.051 0.687", "H -0.108 -3.491 -0.246", "H -1.138 0.714 -2.200", "H 0.751 -0.272 -1.390", "H -2.663 1.367 -2.235", "H -1.414 1.901 -1.236", "H -0.343 -2.012 0.297", "H 1.318 -2.557 0.473", "H 2.145 -1.063 0.450", "H 2.842 -2.256 1.258"], "intermediate 2": ["O -0.523 1.339 0.455", "Si 0.291 0.649 1.899", "O 0.023 2.117 2.686", "O 1.725 0.448 1.004", "H 0.804 -0.066 3.136", "O -0.823 -0.694 1.889", "O -1.834 -0.798 0.834", "Cl -2.164 -0.554 -3.245", "O 0.039 1.037 -1.954", "O -0.783 -2.105 -1.106", "O 1.549 -0.980 -1.252", "H -0.218 1.194 -0.929", "H 0.288 2.103 3.617", "H -1.200 -1.656 -0.277", "H -0.749 0.601 -2.413", "H -1.782 0.109 0.436", "H 2.433 0.063 1.543", "H -0.847 2.240 0.602", "H 0.743 0.321 -1.910", "H -1.267 -1.680 -1.893", "H 0.181 -1.774 -1.158", "H 1.749 -0.529 -0.385", "H 2.367 -1.385 -1.579"], "saddle 4": ["O -0.509 1.281 0.461", "Si 0.453 0.584 1.735", "O 0.561 2.021 2.574", "O 1.749 0.205 0.737", "H 0.886 -0.343 2.913", "O -0.715 -0.645 2.061", "O -2.058 -0.648 1.147", "Cl -1.723 -1.274 -3.169", "O -0.203 1.031 -2.084", "O -1.661 -2.556 -0.389", "O 2.280 0.597 -1.891", "H -0.380 1.106 -1.080", "H 0.959 1.960 3.455", "H -1.882 -1.478 0.486", "H -0.718 0.233 -2.448", "H -1.858 0.179 0.625", "H 2.424 -0.351 1.155", "H -0.778 2.201 0.612", "H 0.813 0.825 -2.144", "H -1.653 -2.190 -1.316", "H -0.773 -2.923 -0.246", "H 2.589 -0.237 -2.281", "H 2.198 0.423 -0.917"]}, "run_times": ["search by a learned potential (OrbMol-v2) plus a model of solvation, 2 runs (15 to 23 atoms): 351 to 1,735 s each on 16 vCPUs (AMD EPYC).", "convergence of saddles, with the descents to their ends, by B3LYP-D4 in C-PCM water, in PySCF, 9 runs (23 atoms): 61 to 1,231 s each on 8 vCPUs (AMD EPYC, Intel Xeon).", "relaxation of the lowest candidates by B3LYP-D4 in C-PCM water, in PySCF, 5 runs (23 atoms): 72 to 446 s each on 8 vCPUs (AMD EPYC, Intel Xeon).", "vibrations by B3LYP-D4 in C-PCM water, in PySCF, 8 runs (23 atoms): 629 to 986 s each on 16 vCPUs (AMD EPYC, Intel Xeon).", "def2-TZVPD single points in PySCF, in four functionals in SMD water, and in ωB97M-V also in C-PCM and a vacuum, 16 runs (3 to 23 atoms): 18 to 993 s each on 4 vCPUs (AMD EPYC, Intel Xeon).", "search by a learned potential (OrbMol-v2) plus a model of solvation, 4 runs (3 to 9 atoms): 10 to 208 s each on 4 vCPUs (AMD EPYC).", "relaxation of the lowest candidates by B3LYP-D4 in C-PCM water, in PySCF, 5 runs (3 to 15 atoms): 17 to 183 s each on 4 vCPUs (AMD EPYC).", "vibrations by B3LYP-D4 in C-PCM water, in PySCF, 5 runs (3 to 15 atoms): 7 to 344 s each on 4 vCPUs (AMD EPYC)."]}